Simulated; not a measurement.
{"material": "amorphous Ge₃₃As₂₃Se₄₄", "family": "selector and phase-change alloys", "design": {"base": "Se", "second": "As", "second_percent": 23, "third": "Ge", "third_percent": 33, "fourth": null, "fourth_percent": 0}, "nominal_atomic_percent": {"As": 23.0, "Ge": 33.0, "Se": 44.0}, "method": "One cell of this glass, which learned potentials quenched from the melt and DFT then relaxed. One cell's values scatter about the glass's. The melts were cooled under a load, which was chosen to bring six trial glasses near their measured densities. So fast a quench leaves more disorder than a real glass has, and the composition may really crystallise or unmix. VASP then calculated the cells in r²SCAN+rVV10 at one k-point, without spin. A cell counts as relaxed if no force is over 0.15 eV/Å. A learned potential proposes how the ions follow a strain or a field, and directions in which it slides are pinned. That can leave one cell's modulus a fifth too high. The moduli are Voigt's averages, an upper bound. Neighbours are counted within 0.4 Å of the sum of their covalent radii but not across four-membered rings, and their means are over the atoms. The mean bond length averages each kind of bond's median. The formation energy is from the elements' crystals and molecules, whose runs had their own cutoff and k-meshes, with no correction. The electrons' responses are plain r²SCAN's. The spectrum is of independent electrons on a finer mesh, with the empty bands raised by HSE06's shift. Tauc's line is fitted where α is 100,000 to 400,000 per cm. The index is at 1550 nm, from that spectrum alone. The index leaves out the defects' absorption, below the Tauc gap or under 0.25 eV in r²SCAN. A nearly gapless cell's index can be a fifth from the others'.", "check_against_measurements": {"summary": "Against measurements on chalcogenide films and glasses, this method's mean error, and its root-mean-square error in a change, were: density 3% low and 4% (32 cases, and 1 with no value); Young's modulus 14% low and 20% (32 cases); index 7% high and 11% (18 cases); dielectric constant κ 4% high and 24% (8 cases, and 2 with no value); Tauc gap 22% low and 29% (27 cases). Over amorphous materials of all sorts, they were 1% high and 2% for 50 bond lengths, and 1% high and 13% for 53 coordination numbers. Between like materials the Tauc gap did no better than predicting no change. There were too few cases to judge dielectric constant κ. No formation energy or thermal conductivity was compared.", "properties": {"density": {"bar": "met", "least_change_taken_as_resolved": "10%"}, "Young's modulus": {"bar": "missed, with an error in a change of 20%, against a bar of 13% and 44% for predicting no change", "least_change_taken_as_resolved": "22%"}, "refractive index": {"bar": "missed, with an error in a change of 11%, against a bar of 3.5% and 22% for predicting no change", "least_change_taken_as_resolved": "13%"}, "mean bond length": {"bar": "missed, with an error in a change of 2.7% among films, against a bar of 2% and 22% for predicting no change", "least_change_taken_as_resolved": "4%"}, "mean coordination number": {"bar": "missed, with an error in a change of 13% (15% among films), against a bar of 10% and 69% for predicting no change", "least_change_taken_as_resolved": "17%"}}, "failed": {"Tauc gap, between like materials": "an error in a change of 29%, against a bar of 9% and 24% for predicting no change"}}, "atoms_in_the_cell": {"As": 22, "Ge": 32, "Se": 43}, "density_g_per_cm3": 4.747, "youngs_modulus_gpa": 31.165, "mean_coordination": 2.887, "mean_bond_length_angstrom": 2.436, "formation_energy_ev_per_atom": -0.087, "static_dielectric_constant": 15.172, "refractive_index": 3.352, "tauc_gap_ev": 0.893, "bulk_modulus_gpa": 21.949, "shear_modulus_gpa": 12.334, "electronic_dielectric_constant": 10.152, "hse06_gap_between_levels_at_gamma_ev": 1.182, "failures": [], "structure_from_the_learned_potential": {"cubic_cell_side_angstrom": 13.71, "positions_angstrom": {"As": [[4.607, 4.37, 12.565], [4.819, 5.784, 8.844], [0.211, 8.186, 9.488], [5.51, 2.194, 2.931], [6.478, 4.329, 7.706], [11.03, 12.745, 11.823], [8.375, 4.851, 0.996], [5.916, 11.509, 9.796], [8.039, 3.985, 9.665], [8.701, 6.601, 2.705], [2.861, 6.312, 3.0], [8.389, 11.649, 9.288], [13.174, 13.249, 13.03], [2.583, 8.668, 8.905], [5.677, 4.404, 4.036], [8.077, 5.897, 6.566], [13.286, 6.909, 1.406], [4.997, 5.507, 1.975], [11.345, 8.405, 1.767], [10.403, 10.448, 4.21], [13.651, 12.648, 5.198], [3.085, 2.131, 2.359]], "Ge": [[0.57, 11.351, 11.897], [7.96, 13.459, 5.567], [0.426, 12.464, 1.703], [10.343, 3.725, 1.969], [11.367, 12.021, 5.857], [8.088, 10.232, 7.268], [12.89, 12.962, 8.671], [13.348, 5.776, 12.924], [2.885, 2.88, 13.688], [0.865, 1.01, 11.324], [9.444, 6.173, 12.946], [2.529, 9.2, 5.345], [12.935, 4.962, 6.067], [9.737, 4.928, 8.074], [6.007, 10.868, 2.498], [8.088, 4.87, 4.354], [3.818, 7.114, 5.112], [3.328, 5.495, 6.895], [3.427, 9.369, 11.169], [4.848, 1.47, 5.142], [9.162, 0.139, 13.302], [6.185, 1.353, 10.79], [8.496, 11.506, 2.86], [3.854, 3.982, 10.237], [2.367, 4.014, 3.773], [1.286, 8.997, 1.923], [12.258, 5.168, 2.836], [2.987, 12.716, 3.055], [6.388, 7.408, 2.535], [8.497, 8.004, 9.841], [12.401, 2.456, 12.625], [1.151, 6.446, 11.02]], "Se": [[6.751, 1.539, 6.544], [3.574, 13.307, 5.441], [11.535, 6.407, 4.779], [0.523, 3.734, 0.325], [11.747, 3.662, 7.667], [1.253, 12.523, 9.861], [11.93, 10.926, 7.953], [6.626, 11.484, 5.903], [1.036, 6.31, 6.929], [4.259, 1.781, 9.43], [3.698, 10.322, 3.504], [11.455, 0.601, 10.006], [6.032, 7.919, 4.863], [7.537, 6.647, 11.566], [6.274, 2.683, 12.781], [12.828, 0.094, 3.253], [1.479, 4.225, 10.126], [11.098, 1.706, 0.905], [2.785, 0.673, 12.868], [6.791, 8.465, 8.212], [2.473, 10.508, 7.37], [5.775, 9.655, 11.334], [13.66, 3.522, 4.126], [3.038, 7.246, 12.26], [0.429, 9.245, 4.261], [2.737, 11.003, 12.771], [6.222, 12.92, 11.734], [11.302, 4.84, 11.95], [13.701, 0.664, 6.927], [10.073, 8.387, 13.445], [6.018, 9.071, 0.908], [3.023, 3.188, 6.028], [12.905, 10.219, 1.086], [8.3, 0.094, 3.264], [10.032, 0.148, 6.622], [9.285, 10.041, 10.762], [9.576, 3.025, 4.092], [9.359, 11.585, 0.641], [4.967, 12.792, 1.553], [9.551, 8.954, 5.833], [8.252, 1.607, 9.637], [13.107, 9.321, 11.461], [10.504, 7.0, 9.057]]}}, "structure_relaxed_by_dft": {"cubic_cell_side_angstrom": 13.711, "positions_angstrom": {"As": [[4.762, 4.44, 12.551], [4.827, 5.879, 8.769], [0.196, 8.073, 9.286], [5.744, 2.326, 3.048], [6.503, 4.388, 7.707], [10.962, 12.764, 11.917], [8.538, 4.962, 0.927], [5.863, 11.627, 9.73], [7.88, 4.169, 9.803], [8.831, 6.623, 2.73], [2.951, 6.25, 2.862], [8.379, 11.662, 9.228], [13.184, 13.043, 13.012], [2.582, 8.67, 8.742], [5.771, 4.512, 4.169], [8.135, 5.94, 6.641], [12.982, 6.816, 1.311], [5.167, 5.483, 2.005], [11.191, 8.504, 1.91], [10.306, 10.474, 4.176], [13.551, 12.443, 5.238], [3.401, 2.209, 2.273]], "Ge": [[0.482, 11.17, 11.794], [7.89, 13.458, 5.686], [0.36, 12.215, 1.687], [10.379, 3.741, 1.991], [11.233, 11.954, 5.925], [8.118, 10.134, 7.275], [12.855, 12.833, 8.705], [13.347, 5.795, 12.76], [3.061, 2.917, 13.595], [0.685, 0.979, 11.416], [9.671, 6.448, 12.851], [2.493, 9.226, 5.166], [13.119, 4.435, 6.26], [9.694, 5.076, 8.323], [5.868, 10.874, 2.474], [8.202, 4.929, 4.417], [3.801, 7.141, 5.011], [3.273, 5.594, 6.871], [3.369, 9.391, 11.046], [4.863, 1.526, 5.18], [9.31, 0.445, 13.407], [6.315, 1.433, 10.817], [8.364, 11.562, 2.886], [3.944, 4.069, 10.227], [2.342, 3.933, 3.661], [1.166, 8.665, 1.787], [12.326, 5.024, 2.919], [2.983, 13.067, 2.707], [6.497, 7.448, 2.527], [8.321, 8.087, 10.027], [12.914, 2.506, 12.944], [1.158, 6.402, 10.861]], "Se": [[6.648, 1.472, 6.752], [3.565, 13.342, 5.187], [11.749, 6.083, 4.954], [0.89, 4.037, 0.343], [11.599, 3.759, 8.128], [1.226, 12.264, 9.773], [11.748, 10.842, 8.022], [6.646, 11.427, 5.909], [1.059, 6.423, 6.977], [4.365, 1.855, 9.498], [3.518, 10.42, 3.269], [11.499, 0.556, 10.08], [6.009, 8.032, 4.804], [7.404, 6.775, 11.77], [6.383, 2.693, 12.848], [12.645, 13.481, 3.258], [1.552, 4.145, 10.108], [11.298, 1.714, 1.026], [2.687, 0.707, 12.906], [6.716, 8.482, 8.261], [2.395, 10.515, 7.203], [5.703, 9.806, 11.302], [0.08, 3.163, 3.534], [3.108, 7.155, 12.026], [0.363, 9.171, 4.137], [2.593, 10.844, 12.794], [6.274, 12.966, 11.693], [11.6, 4.345, 12.032], [13.579, 0.542, 6.91], [9.555, 8.681, 0.252], [5.977, 9.071, 0.885], [2.988, 3.261, 5.972], [12.883, 10.049, 0.928], [8.168, 0.127, 3.376], [10.009, 0.171, 6.652], [9.101, 10.171, 10.916], [9.533, 2.984, 4.112], [9.403, 11.885, 0.736], [5.086, 12.826, 1.374], [9.538, 8.878, 5.762], [8.367, 1.801, 9.663], [12.949, 9.221, 11.278], [10.395, 7.204, 9.231]]}}, "run_times": ["melt and quench on a learned NEP in LAMMPS, and an anneal on PET-MAD-S 1.6, 6 runs (97 to 103 atoms): 1,132 to 1,187 s each on 4 vCPUs (AMD EPYC).", "r²SCAN+rVV10 relaxation in VASP, 6 runs (97 to 103 atoms): 384 to 1,350 s each on 16 vCPUs (AMD EPYC).", "r²SCAN response to a field in VASP, 4 runs (97 to 103 atoms): 1,810 to 2,389 s each on 16 vCPUs (AMD EPYC).", "r²SCAN+rVV10 force constants in VASP, 4 runs (97 to 103 atoms): 496 to 1,154 s each on 16 vCPUs (AMD EPYC, Intel Xeon).", "r²SCAN+rVV10 elastic constants in VASP, 6 runs (97 to 103 atoms): 771 to 1,140 s each on 16 vCPUs (AMD EPYC, Intel Xeon).", "HSE06 levels in VASP, 4 runs (97 to 103 atoms): 113 to 344 s each on 16 vCPUs (AMD EPYC, Intel Xeon).", "r²SCAN optical spectrum in VASP, 4 runs (97 to 103 atoms): 422 to 561 s each on 16 vCPUs (AMD EPYC, Intel Xeon)."]}